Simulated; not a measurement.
{"formula": "AgAlTeSe", "space_group": "I2_12_12_1", "property": "point defect", "of": {"defect": "Pm on Ag's site"}, "method": {"name": "r²SCAN+rVV10 supercell at one k-point, searched from several starting structures in PBEsol, corrected for its size, and set against HSE06's band edges, with the 4f electrons of Pm held in the core, as many as Pm³⁺ has", "program": "VASP 6.6.1, with our DFT code for the band edges and the permittivity, and pydefect 0.10.1 for the correction", "known_error": "This sort of defect wasn't checked systematically, but donors' levels deeper than 0.1 eV were 0.4 eV from measured ones on average, and anion vacancies' 0.6 eV; any level at which the 4f shell of Pm gains or loses an electron is missing, and so is any charge that needs one; formation energies were 0.5 eV off for Schottky and Frenkel pairs, nearly all in halides, and a like calculation of neutral oxygen vacancies was 0.8 eV off."}, "notes": ["Charges from +2 to −2 were calculated, in a supercell of 48 atoms whose images lie 11.4 Å apart. There, at one mean-value k-point, away from Γ, VASP relaxed 20 defect structures with PBEsol, and then, with r²SCAN+rVV10, the best at each charge that the defect held. A relaxation stops, often at its first step in the second functional, once it is predicted to gain under 4 meV more in the first or 8 meV in the second, and that gain is counted. One that runs out of steps may have up to 50 meV left. The size correction (after Kumagai and Oba) uses a static permittivity of 8.8 to 9.2 by axis.", "Only the nearest neighbours are listed, so longer bonds may be left out.", "The remaining notes are on the crystal's structure and ground state.", "r²SCAN+rVV10 puts Cu's and Ag's filled d levels too high, so such a compound's gap is typically 0.6 to 1.1 eV too narrow, and can close.", "With spin–orbit coupling a gap in r²SCAN+rVV10 is usually too narrow, so it needn't be nearer the real one than the gap without."], "caution": "Some of these results are doubtful; see the notes after them.", "structure": {"cell": {"a": 6.078, "b": 6.281, "c": 11.382}, "sites": [["Ag", "4c", 0, 0.25, 0.1107], ["Al", "4c", 0, 0.25, 0.6164], ["Te", "4a", 0.7328, 0, 0.25], ["Se", "4b", 0.25, 0.9593, 0]], "relaxed_in": "r²SCAN+rVV10", "starting_structure": "a calculated one, made by putting other elements into a structure from the Materials Project or the Crystallography Open Database and relaxing it with the learned potential PET-OMat"}, "values": {"stable_charges": null, "transition_levels": null, "formation_energy_with_fermi_level_at_valence_band_top_eV": null, "formation_energy_with_fermi_level_in_mid_gap_eV": null}, "ground_state": {"method": "r²SCAN+rVV10", "program": "our DFT code", "energy_above_hull_meV_per_atom": 27, "magnetic_order": "none"}, "notes_on_the_results": {"notes": ["The band edges are HSE06's, by our DFT code, 2.1 eV apart. Aligned by the mean electrostatic potential, HSE06's valence-band top lies 0.36 eV below r²SCAN+rVV10's, and its conduction-band bottom 0.14 eV above r²SCAN+rVV10's, whose gap is 1.57 eV with the supercell's settings. These values leave out spin–orbit coupling, which narrows the ground state's gap by 0.14 eV. Unless it is said below, a deep level stays put while those edges move, so its depth changes by that edge's shift.", "The defect's levels aren't settled, since at a charge of −2 the whole cell rearranged. Started from the same rearrangement, the perfect supercell gains nothing that matters in PBEsol, so the rearrangement is the defect's own, and reaches too far for this cell.", "The study goes on without counting those runs of the defect, so none of the numbers below is settled. As the Fermi level rises through the gap, the defect's charge goes from +2 to +1, then 0. (+2/+1) lies 1.23 eV above the valence-band top and 0.84 eV below the conduction-band bottom: its electron traps itself on a single Pm (one with 2 Se and 4 Te neighbours). That comes from the closed shell's own orbital, counted from the band edge, which avoids the self-interaction that spreads such a carrier. This level moves with that edge, so HSE06's shift is no part of its depth. (+1/0) isn't settled: it comes out 1.66 eV above the valence-band top and 0.41 eV below the conduction-band bottom, but would move towards the trapped electron's level by as much as that one is too deep. The crossing (+2/0) doesn't depend on that, and lies 1.45 eV above the valence-band top.", "At a charge of +2, it has 2 Se at 2.82 Å, 3 Te at 3.13 to 3.51 Å and 1 Ag at 3.37 Å, where Ag had 2 Se at 2.69 Å and 2 Te at 2.76 Å, and lies 0.9 Å off the site. At a charge of 0, it has 2 Se at 2.75 to 2.94 Å, 1 Al at 2.98 Å and 4 Te at 3.23 to 3.51 Å, where Ag had 2 Se at 2.69 Å and 2 Te at 2.76 Å, and lies 1.3 Å off the site, and 2 Se atoms have moved 0.6 to 0.8 Å away from the defect's site. At a charge of +1 the defect has the trapped electron. 60% of its orbital is on one Pm. The Pm's 2 bonds to Se, of 2.82 Å, change by between −0.01 and +0.01 Å, and its 4 bonds to Te, of 3.13 to 3.75 Å, change by between −0.29 and +0.10 Å. The Pm moves 0.22 Å relative to those neighbours.", "Formation energy, not settled: 2.13 eV with the Fermi level in mid-gap (0.06 eV at the valence-band top and 2.95 eV at the conduction-band bottom), under the conditions of growth that favour the defect most, with chemical potentials, counted from the elements at 0 K, of −4.19 eV for Pm and 0.00 eV for Ag, in equilibrium with elemental Ag, solid AgAlTe₂ from the Materials Project, solid Ag₂Te from our own calculations, solid Al₂Se₃ (structure by analogy) and solid Pm₂Se₃ from the Materials Project. These energies put the crystal 27 meV per atom above its competing phases of other formulas, which is within the functional's error, so it is taken as level with them, which narrows the chemical potentials' range or fixes them.", "At a charge of +1 the defect can capture a hole from the valence-band top, which frees 1.23 eV. Its luminescence isn't settled, since its levels aren't, so these numbers are only for information. The atoms then move, by 5.4 amu^½ Å in mass-weighted distance, and give 0.17 eV to phonons, so the emission peaks at 1.07 eV. By the forces that set off that motion, the phonons' mean energy is 22 meV, and so the Huang–Rhys factor is 7.5. That makes the band 0.14 eV wide at half its height in the cold, and 0.22 eV at 300 K. The two states' parabolas cross 1.7 eV up, which is the classical barrier to capture without light. Any error in HSE06's gap passes into these energies.", "At a charge of −2 at least one starting structure didn't settle, or rearranged the whole cell, and is left out. The 4f electrons of Pm are held in the core, so any band edge, level or trapping that they would bring is left out.", "These further numbers aren't settled. Another state at a charge of −2 isn't counted, since the whole cell rearranged. If it is counted, then by r²SCAN+rVV10's own states, at +2, +1, 0, −1 and −2, without the trapped one, the uncounted state at a charge of −2 misses being stable by 0.67 eV."]}, "run_times": {"this_property": ["Our DFT code, r²SCAN single point, 2 runs (8 atoms): 12 s (48 k-points) and 19 s (180 k-points) on 4 vCPUs (AMD EPYC).", "Our DFT code, r²SCAN single point with band energies, 2 runs (8 atoms, 48 k-points): 9 s (bands at 4 k-points) and 21 s (bands at 76 k-points) on 4 vCPUs (AMD EPYC).", "Our DFT code, HSE06 single point with band energies (8 atoms, 48 k-points, bands at 2 k-points): 57 s on 16 vCPUs (AMD EPYC).", "Our DFT code, r²SCAN single point with band energies (8 atoms, 5×5×5 k-mesh, bands at 4 k-points): 12 s on 4 vCPUs (AMD EPYC).", "Our DFT code, r²SCAN DFPT Γ-point phonons, permittivity and Born charges with their ground state (8 atoms, 72 k-points, 6×6×6 k-mesh for the density and further k-points of its own for the field's response): 56 s on 16 vCPUs (AMD EPYC).", "pydefect, finite-size charge corrections, 24 runs: 2 to 3 s each on 4 vCPUs (Intel Xeon), summing to 58 s.", "Its runs, timed or not, include those on the perfect crystal, and any on an element, but not those behind its hull of competing phases."]}}